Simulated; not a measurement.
{"film": "amorphous In–Ga–Zn oxide (In:Ga:Zn = 10:1:1)", "defect": "one added H", "method": "Plane-wave PAW DFT in VASP 6.6.1, with the potentials In_d, Ga_d_GW, Zn, O and H, at 450 eV, in a periodic amorphous cell of about 72 metal atoms, made self-consistent at the one k-point (¼, ¼, ¼). Each run begins with a rough one in PBEsol, which in a charged cell gives a BRMIX warning, as it starts from neutral atoms. Every run is a single point at a structure that r²SCAN relaxed in our DFT code, in a cell that a learned potential had quenched. A defect's structure is a minimum from a search about one site. It needn't be the lowest there, nor its charge the stable one. The cell has one defect for about 100 O, and a uniform background cancels any charge. Its O are matched to the perfect film's by the least movement, which also names any vacant site, and a distance from the defect is from the nearest of that site and its H. r²SCAN and LAK are meta-GGAs, and HSE06 is a screened hybrid. A shift is a core electron's binding energy, as XPS sees it, less its element's mean in the perfect cell. An initial-state shift has no hole, and is that of the depth of r²SCAN's 1s level, for the metals too. A shift with the hole comes from the cost in total energy of taking an electron from one atom's O 1s, In 3d, Ga 2p or Zn 2p shell and out of the cell, while the valence electrons relax, without spin, and the atoms and the other core electrons are held. That cost less the 1s level's depth is set against its mean over eight O, or two atoms of that metal, drawn at random from the perfect cell, and the difference is added to the initial-state shift. A defect's cell is aligned with the perfect one on the levels of the half of the atoms that lie furthest from the defect. The atoms described are any hydroxyl's O, the nearest metal to any H on metal and, where electrons are trapped, the nearby metal or pair of metals whose spheres gain most s electrons in r²SCAN. Beside an H, those must also match the metals that hold the electrons in our DFT code. If that leaves no O or no metal, the most changed one is added, which is that within 4 Å whose 1s level the defect moves most, up or down. In, Ga and Zn count as bonded to O within 2.65, 2.35 and 2.5 Å, and to H within 2.45, 2.2 and 2.25, and H to O within 1.3.", "film's_making": "The film is modelled by 7 cubic, periodic and stoichiometric cells of 177 atoms, with no surface and no hydrogen of their own. A learned potential cooled each from a melt, at 30 K/ps from 1,900 to 700 K, at no pressure. Most compositions were cooled more slowly, but those like this one then tend to crystallise. 1 more of this film's cells was dropped for beginning to crystallise. r²SCAN relaxed the cells to zero pressure, though a cube keeps a shear stress of about 1 GPa, and aged them: it put a vacancy (neutral, and +2) or a proton at each O, or a hydride beside each metal atom, relaxed, undid that and relaxed again, and kept any form that was over 0.04 eV lower with no O–O or metal–metal bond. A wider search can still find lower ones. A sputtered or ALD film isn't made so, and its structure may differ.", "known_errors": "An initial-state shift can have the wrong sign beside a defect: in our first 450 or so defects, r²SCAN's hole added 0.4 to 1.0 eV at a hydroxyl, and took 0.3 to 1.0 eV from a metal with trapped electrons, 0.2 ± 0.1 from a hydride's metal and 0.1 ± 0.2 from an O beside a vacancy. Beside a charged defect that was alone, with no free carriers, the shifts would be roughly 0.2 eV higher for each positive charge and lower for each negative one, which can be 100% of them, and that isn't added. The few drawn atoms leave the zero of the shifts with a hole unsure by about 0.04 eV, or 8% of a shift of 0.5 eV. In five defects' cells, a cutoff of 600 eV or four k-points moved r²SCAN's shifts by at most 0.01 eV, or 2% of their mean size. Between gases, such shifts were within about 5% of those of PySCF with all electrons, though each metal had only two or three gases. No larger cell was tried, and no second code has repeated a film.", "lab_check": "Against hydroxyls' measured O 1s shifts in eight crystalline hydroxides and oxyhydroxides, r²SCAN's were 14% (0.16 eV) off on average, mostly too small, which passes our bar of 25%. LAK's and HSE06's were 12% off. In amorphous InGaZnO₄, ZnGa₂O₄ and ZnAl₂O₄, seven separations of O 1s from a metal's line, less the same in that metal's own oxide, were 92% (0.23 eV) off in r²SCAN, which misses that bar, though the sources themselves scatter by 0.1 to 0.3 eV. The shifts of metal–metal bonds in GaSe and InSe had the right sign and were 33% too small, but are too few for a test. No shift at a vacancy or a hydride was checked.", "series": "XPS shifts: added H atoms in amorphous In–Ga–Zn oxide (In:Ga:Zn = 10:1:1)", "cell": {"name": "cell 2, site 141", "atoms_with_no_defect": "In60 Ga6 Zn6 O105", "side_Å": 13.31, "film's_density_g/cm³": 6.57}, "charge": "−1", "hydrogen_is": "H on metal", "atoms_within_4_Å_of_the_defect_or_described_below,_by_their_numbers_in_this_cell,_xyz_in_Å": "H 177: 0.00 0.00 0.00; In 15: 0.40 0.98 1.45; In 8: -0.88 -0.97 -1.29; O 112: 0.52 2.54 -0.06; O 137: -0.68 1.04 -2.34; O 84: 1.57 -0.69 2.07; O 116: 0.66 -2.49 -0.83; O 141: -1.85 -2.06 0.25; O 136: -1.19 0.23 2.71; O 139: 2.30 0.39 -1.98; In 4: 1.10 2.14 -2.07; In 34: 2.52 -1.77 -1.24; O 97: -2.43 2.27 0.32; O 171: -2.91 -0.40 -1.89; In 50: -0.25 -3.43 0.80; In 3: -2.33 -1.55 2.19; O 100: 2.96 1.60 1.19; O 129: -0.66 -1.58 -3.30; In 41: -3.06 1.64 -1.59; O 157: 0.99 2.66 2.70", "about_this_form": ["This form came from a search for H on metal, which usually isn't the lowest at this charge: in r²SCAN a hydroxyl beside a metal–metal bond is often lower.", "The film doesn't go back once this defect is undone, so its changes include a lasting rearrangement."], "atoms": [{"line": "O 1s of atom 116", "is": "the most changed O within 4 Å", "neighbours_(and_how_many_O_each_metal_has)": "In at 2.04 Å (5 O), In at 2.08 Å (5 O), In at 2.22 Å (5 O)", "from_the_defect_Å": 2.71, "in_the_perfect_film": "In at 2.06 Å (4 O), In at 2.09 Å (5 O), In at 2.15 Å (5 O)", "moved_from_there_Å": 0.11, "initial-state_shift_in_r²SCAN_eV": -0.16, "of_which_the_change_from_the_perfect_film_eV": -0.68, "shift_with_the_hole_eV": {"r²SCAN": -0.19, "LAK": -0.18, "HSE06": -0.18}}, {"line": "In 3d of atom 15", "is": "the nearest metal to an H on metal", "neighbours": "O at 2.13, 2.16, 2.17, 2.17 and 2.64 Å; H at 1.80 Å; nearest metal In at 3.22 Å", "from_the_defect_Å": 1.8, "in_the_perfect_film": "O at 2.10, 2.11, 2.18, 2.19, 2.38 and 2.59 Å; nearest metal In at 3.34 Å", "moved_from_there_Å": 0.57, "initial-state_shift_in_r²SCAN_eV": 0.2, "of_which_the_change_from_the_perfect_film_eV": -0.07, "shift_with_the_hole_eV": {"r²SCAN": 0.0, "LAK": -0.01, "HSE06": 0.0}}], "other_atoms_within_4_Å": {"columns": "the atom (and its neighbours), its distance from the defect in Å, its initial-state shift in r²SCAN, and the change in that from the perfect film, in eV", "rows": ["In 8 (5 O and 1 H, was 5 O) 1.83 -0.30 -0.35", "O 112 (In4) 2.60 -0.09 -0.24", "O 137 (In4) 2.64 -0.53 -0.55", "O 84 (In3) 2.68 -0.25 -0.03", "O 141 (In3) 2.78 -0.73 -0.50", "O 136 (In2Ga) 2.96 0.16 -0.02", "O 139 (In4) 3.06 0.03 -0.03", "In 4 (6 O) 3.17 -0.14 -0.12", "In 34 (5 O) 3.32 -0.01 -0.15", "O 97 (In3, was In4) 3.34 -0.76 -0.50", "O 171 (In3, was In3Zn) 3.49 -0.12 -0.38", "In 50 (5 O, was 4 O) 3.53 -0.07 -0.70", "In 3 (6 O) 3.55 -0.07 -0.35", "O 100 (In4, was In3) 3.56 -0.42 0.10", "O 129 (In3) 3.72 -0.27 -0.23", "In 41 (6 O) 3.82 -0.27 -0.29", "O 157 (In4) 3.92 0.53 0.09"]}, "initial-state_shifts_in_r²SCAN_of_the_cell's_105_O": {"mean_change_from_the_perfect_film_of_the_12_within_4_Å_eV": -0.25, "greatest_eV": {"here": 0.89, "at_the_same_sites_in_the_perfect_film": 1.03}, "number_over_+0.8_eV": {"here": 2, "at_the_same_sites_in_the_perfect_film": 2}}, "rough_addition_to_the_shifts_beside_the_defect_if_it_were_alone,_with_no_background_or_free_carriers,_as_a_point_charge_in_the_film's_calculated_static_permittivity_eV": -0.17, "mean_seconds_for_one_hole_on_16_vCPUs,_with_the_last_two_starting_from_r²SCAN's_orbitals": {"the start in PBEsol": 854, "r²SCAN": 1399, "LAK": 2110, "HSE06": 3218}, "run_times": ["r²SCAN ground state, with core levels and field gradients, in VASP, 2 runs (177 to 178 atoms): 630 to 750 s each on 16 vCPUs (AMD EPYC, Intel Xeon).", "single points with a core hole in r²SCAN, then LAK, then HSE06, in VASP, 2 runs (178 atoms): 4,002 to 11,162 s each on 16 vCPUs (AMD EPYC, Intel Xeon).", "LAK ground state, with core levels and field gradients, in VASP (178 atoms): 698 s on 16 vCPUs (Intel Xeon).", "HSE06 ground state, with core levels and field gradients, in VASP (178 atoms): 3,822 s on 16 vCPUs (Intel Xeon)."]}